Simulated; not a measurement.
{"formula": "K3Sr2UO6", "space_group": "C2/m", "property": "orbital make-up of the electronic states", "method": {"name": "r²SCAN+U (U = 1 eV on uranium), with Löwdin's projections of the states", "program": "dft", "known_error": "We haven't tested it with a U on an f shell, and without a U another choice of orbitals often changes a share by 10 to 60% of itself, and typically moves a centre by 0.1 eV, or by 0.3 for an early metal's d and 0.7 for a metal's p."}, "notes": ["The DFT code projects the states on free atoms' orbitals, made orthogonal by Löwdin's method, and our own script averages over energy, so counts and shares are approximate.", "A shell's centre is the mean energy of the middle 80% of its filled states, over all its element's atoms, and its marks are the means around their 10% and 90% points. Its count includes its share of the bonds, so a formally empty shell has one too.", "What a shell has below the lowest energy that is counted, as in the 2s bands of N, O and F, is left out, so its count can be short.", "Energies are from the valence-band top, and states are counted down to −12 eV, or −17 for K 3p. A shell may have gaps between its marks, so its centre is a mean and needn't be a level. Weight in a distant band can pull a mark far out, and the centre too.", "The U lowers the filled states of the shell that it acts on and raises the empty ones, so these figures depend on its size.", "In reality the 5f states of U are much changed by spin–orbit coupling and by correlation, which are left out, so their figures are only a rough guide.", "The shares of the highest filled and the lowest empty state are means over any states that are degenerate with them. Those within 0.3 eV can differ, since a flatter band nearby can outweigh that state.", "The rest of the states lies in shells that aren't named, such as most elements' outer s, or in no orbital, as between the atoms. Most metals' empty p shells aren't projected on, so their neighbours' counts and shares take in part of that weight.", "The empty d shell of Sr is projected on for the shares, and not for the counts.", "The d shells of Sr and U are wide enough to take in part of the neighbours' states, so their weight in the filled states can be too high.", "The remaining notes are on the crystal's structure and ground state.", "The ground state's moments on uranium are the spins alone, without the orbital moments that spin–orbit coupling brings. The real moments on uranium, and their order, may be quite different, or they may vanish.", "In our tests on UO₂, CeO₂ and CeF₃, the gap in r²SCAN+U was about 1 to 3 eV too narrow (against the measured gaps in Chen and Kaltsoyannis, J. Phys. Chem. C 126, 11426, 2022; Lukens et al., Chemical Science, 2023; and Itoh et al., Journal of Luminescence, 2009).", "With spin–orbit coupling a gap in r²SCAN+U is usually too narrow, so it needn't be nearer the real one than the gap without.", "r²SCAN+U can choose the wrong magnetic order, or give one to a crystal that really has none."], "caution": "The crystal's structure or ground state is in some doubt; see the notes after the results.", "structure": {"cell": {"a": 6.284, "b": 10.876, "c": 6.536, "beta": 108.84}, "sites": [["K", "2a", 0, 0, 0], ["K", "4g", 0, 0.3328, 0], ["Sr", "4h", 0, 0.1667, 0.5], ["U", "2d", 0, 0.5, 0.5], ["O", "4i", 0.2735, 0, 0.6921], ["O", "8j", 0.2107, 0.3541, 0.6942]], "relaxed_in": "r²SCAN+U (U = 1 eV on uranium)", "starting_structure": "a calculated one from the Alexandria database"}, "values": {"filled_shells": {"K 3p": {"electrons_per_atom": 6.0, "centre_eV": -13.77, "lower_mark_eV": -14.0, "upper_mark_eV": -13.6}, "U 6d": {"electrons_per_atom": 1.7, "centre_eV": -3.47, "lower_mark_eV": -3.8, "upper_mark_eV": -3.0}, "U 5f": {"electrons_per_atom": 2.6, "centre_eV": -1.44, "lower_mark_eV": -2.8, "upper_mark_eV": 0.0}, "O 2p": {"electrons_per_atom": 5.0, "centre_eV": -2.53, "lower_mark_eV": -3.6, "upper_mark_eV": -1.6}}, "shares_within_0.3_eV_of_the_valence_band_top_percent": {"U 5f": 99, "O 2p": 1}, "shares_within_0.3_eV_of_the_conduction_band_bottom_percent": {"U 5f": 77, "O 2p": 8, "Sr 4d": 7, "the rest": 8}, "shares_of_the_highest_filled_state_percent": {"U 5f": 100}, "shares_of_the_lowest_empty_state_percent": {"U 5f": 59, "Sr 4d": 13, "O 2p": 5, "U 6d": 1, "the rest": 22}, "other_spins_edge_below_the_valence_band_top_eV": 1.48, "other_spins_edge_above_the_conduction_band_bottom_eV": 0.22, "top_and_bottom_have_opposite_spins": false}, "ground_state": {"method": "r²SCAN+U", "program": "dft", "energy_above_hull_meV_per_atom": 0, "magnetic_order": "ferromagnetic", "kind_of_order_is_decided_in_this_method": false}, "notes_on_the_results": {"notes": ["The highest energy at which K 3p holds most of the states is −13.57 eV, and the next band begins 9.60 eV above that.", "The remaining notes are on the crystal's structure and ground state.", "The magnetic order is undecided, since the lowest states are too close to rank with confidence.", "The gap depends on the order: in r²SCAN+U and on the same k-points, another state, with opposed spins and no net moment, has a gap that is 0.09 eV wider.", "The electrons with a U may settle in several states, and this is the lowest that a search found in this cell."]}, "run_times": {"this_property": ["r²SCAN+U single point with density of states, 2 runs (12 atoms, 100 k-points, 1,089-point k-mesh for the density of states, spin-polarised): 43 to 86 s each on 16 vCPUs.", "Of these, the runs added for the analysis of the shells (methods run: r²SCAN+U) used 11 vCPU-minutes.", "Of these, the runs added for the analysis of the band edges (methods run: r²SCAN+U) used 23 vCPU-minutes.", "A calculation may also rest on runs that weren't added for it."]}}